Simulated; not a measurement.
{"formula": "ScMgMo", "space_group": "P4/nmm", "property": "plasma frequency and Fermi velocity", "method": {"name": "r²SCAN", "program": "The DFT code and BoltzTraP2 26.3.1", "known_error": "In our tests on 28 metals, its plasma frequencies missed the measured ones by 13% in the median and were mostly too high, most of all in the magnets Fe and FeSn, at 1.7 and 2.6 times the measured."}, "notes": ["BoltzTraP2 interpolated the bands from 408 irreducible k-points. The sums over the Fermi surface are at 300 K, without spin–orbit coupling. The plasma frequency is Drude's, unscreened. All electrons are taken to have one mean free path λ, which isn't calculated. Correlations that make electrons heavier are left out."], "structure": {"origin_choice": 2, "cell": {"a": 3.221, "c": 11.75}, "sites": [["Sc", "2c", 0.25, 0.25, 0.2108], ["Mg", "2c", 0.25, 0.25, 0.5901], ["Mo", "2c", 0.25, 0.25, 0.9414]], "relaxed_in": "r²SCAN", "starting_structure": "a calculated one from the Alexandria database"}, "values": {"plasma_frequency_eV": 3.99, "rms_fermi_velocity_1e5_m_per_s": 4.37, "resistivity_times_mean_free_path_1e-16_ohm_m2": 14.5, "lowest_plasma_frequency_eV": 2.76, "highest_plasma_frequency_eV": 4.48, "resistivity_times_mean_free_path_along_best_axis_1e-16_ohm_m2": 12.2, "resistivity_times_mean_free_path_along_worst_axis_1e-16_ohm_m2": 22.9}, "ground_state": {"method": "r²SCAN", "program": "dft", "energy_above_hull_meV_per_atom": 0, "magnetic_order": "none"}, "notes_on_the_results": {"notes": ["The plasma frequency is 4.48 eV in the ab plane and 2.76 along c, with a root mean square of 3.99. On their own k-mesh, these sums have 0.65 states per eV and atom at the Fermi level.", "The resistivity times λ is 12.2 × 10⁻¹⁶ Ω m² in the ab plane and 22.9 along c, with a harmonic mean of 14.5."]}, "run_times": {"this_property": ["r²SCAN single point with band energies, 2 runs (6 atoms, 392 k-points): 17 s (bands at 168 k-points) and 19 s (bands at 72 k-points) on 4 vCPUs (AMD EPYC).", "r²SCAN single point with band energies, 3 runs (6 atoms, 392 k-points): from 10 s to 10 s (both of those: bands at 320 k-points) on 16 vCPUs (AMD EPYC), summing to 30 s.", "BoltzTraP2, band interpolation and Boltzmann transport, 3 runs (6 atoms, 6 bands): from 5 s (72 irreducible k-points) to 5 s (408 irreducible k-points) on 4 vCPUs (Intel Xeon), summing to 15 s.", "Together these used 11 vCPU-minutes."]}}